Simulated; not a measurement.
{"formula": "Pb7Bi4Se13", "space_group": "C2/m", "property": "relaxed structure and ground state", "method": {"name": "rVV10", "program": "VASP 6.6.1", "in_general": "The crystal is relaxed with density functional theory in VASP, a plane-wave PAW code, using rVV10, a nonlocal van der Waals functional, with spin. DFT starts from a learned potential's guess (PET-MAD or PET-OMat) where that lies near the starting structure, and from the starting structure too where the guess goes far. A few collinear magnetic orders are tried wherever a moment survives, and the relaxation keeps the starting symmetry unless such an order lowers it. All this is at 0 K, for perfectly ordered crystals, without zero-point energy, spin–orbit coupling or a Hubbard U. VASP gives the energies, forces and stresses, and our own optimiser moves the atoms and the cell, with the stress corrected for the finite cutoff.", "caveats": ["Spin–orbit coupling, which is left out, may narrow or close this gap. In our tests on 266 insulators with bismuth, pooled over methods from PBE and r²SCAN to hybrids and G₀W₀, it took 0.45 eV off the gap in the median, and up to 1.7.", "The real crystal has Pb and Bi partly mixed. This is an ordered model of it."]}, "values": {"volume_Å3_per_atom": 30.68, "density_g_per_cm3": 7.47, "formation_energy_eV_per_atom": -0.478, "band_gap_eV": 0.49, "least_direct_gap_eV": 0.5, "magnetic_order": "none"}, "structure": {"cell": {"a": 14.355, "b": 4.309, "c": 23.972, "beta": 96.84}, "sites": [["Pb", "2a", 0, 0, 0], ["Pb", "4i", 0.1469, 0, 0.541], ["Pb", "4i", 0.2635, 0, 0.2844], ["Pb", "4i", 0.4812, 0, 0.1638], ["Bi", "4i", 0.2568, 0, 0.9135], ["Bi", "4i", 0.4405, 0, 0.6237], ["Se", "2d", 0, 0.5, 0.5], ["Se", "4i", 0.0779, 0, 0.6529], ["Se", "4i", 0.1204, 0, 0.1182], ["Se", "4i", 0.1504, 0, 0.8058], ["Se", "4i", 0.2079, 0, 0.4098], ["Se", "4i", 0.367, 0, 0.04], ["Se", "4i", 0.3807, 0, 0.7318]], "relaxed_in": "rVV10", "starting_structure": "a calculated one from the Materials Project", "before_relaxation": {"space_group": "C2/m", "cell": {"a": 14.303, "b": 4.3, "c": 23.938, "beta": 97.31}, "sites": [["Pb", "2a", 0, 0, 0], ["Pb", "4i", 0.1465, 0, 0.542], ["Pb", "4i", 0.2673, 0, 0.2819], ["Pb", "4i", 0.4892, 0, 0.1632], ["Bi", "4i", 0.2515, 0, 0.9133], ["Bi", "4i", 0.4385, 0, 0.6227], ["Se", "2d", 0, 0.5, 0.5], ["Se", "4i", 0.0767, 0, 0.6525], ["Se", "4i", 0.1264, 0, 0.1182], ["Se", "4i", 0.1423, 0, 0.8068], ["Se", "4i", 0.2078, 0, 0.4104], ["Se", "4i", 0.3684, 0, 0.0399], ["Se", "4i", 0.3769, 0, 0.7303]]}}, "notes_on_the_results": {"notes": ["Relaxed Pb₇Bi₄Se₁₃: space group C2/m, 24 atoms in the primitive cell, 30.68 Å³ per atom, 7.47 g/cm³", "Neighbours: Pb1, Pb2 and Pb4 have 6 Se at 2.97 to 3.36 Å [PbSe₆ octahedron, uneven bonds, angles 84 to 100°]. Pb3 has 7 Se at 2.98 to 3.39 Å. Bi1 and Bi2 have 6 Se at 2.83 to 3.25 Å [BiSe₆ octahedron, uneven bonds, angles 84 to 94°]. Se1 has 4 Pb at 3.09 Å and 2 Bi at 3.18 Å. Se2 has 2 Bi at 2.95 Å and 3 Pb (1 at 2.97 and 2 at 3.36 Å). Se3 has 2 Bi at 2.94 Å and 3 Pb (1 at 3.14 and 2 at 3.22 Å). Se4 has 1 Bi at 2.84 Å and 4 Pb (2 at 3.01 and 2 at 3.39 Å). Se5 has 2 Bi at 3.07 Å and 4 Pb (2 at 3.13, 1 at 3.20 and 1 at 3.36 Å). Se6 has 3 Bi (2 at 3.08 and 1 at 3.25 Å) and 3 Pb (2 at 3.11 and 1 at 3.21 Å). Se7 has 1 Bi at 2.83 Å and 3 Pb (2 at 2.98 and 1 at 3.00 Å).", "DFT ends in this structure both from the starting structure and from a learned potential's guess.", "Formation energy: −0.478 eV per atom, from fcc Pb (space group Fm-3m), rhombohedral Bi (space group R-3m) and trigonal Se (space group P3_121).", "Magnetism: no moments survive from a start with parallel spins.", "Band gap (rVV10): 0.49 eV, indirect, from a point near k = (0.75, 0, −0.25) to the zone-boundary point k = (1, 0, −0.5). At their nearest, the two edges' k-points lie 0.12 Å⁻¹ apart. The least direct gap is 0.50 eV, at the zone-boundary point k = (1, 0, −0.5). Spin–orbit coupling, which is left out, may narrow or close this gap. In our tests on 266 insulators with bismuth, pooled over methods from PBE and r²SCAN to hybrids and G₀W₀, it took 0.45 eV off the gap in the median, and up to 1.7. Here k is in the reciprocal axes of the conventional cell."]}, "run_times": {"this_calculation": ["The learned potential PET-MAD, first guess at the structure, which DFT may not use (24 atoms): 15 s on 4 vCPUs (AMD EPYC).", "VASP, rVV10 single point, 2 runs (24 atoms, 12 k-points, spin-polarised, light settings): 1.8 to 3.4 min each on 32 vCPUs (AMD EPYC).", "The learned potential PET-OMat, finite-difference Hessian to precondition DFT's relaxation, 3 runs (24 atoms): 10 to 15 s each on 4 vCPUs (AMD EPYC), summing to 36 s.", "VASP, rVV10 relaxation, 3 runs (24 atoms): from 6.3 min (12 k-points, 4 steps) to 21 min (20 k-points, 6 steps) on 32 vCPUs, summing to 44 min.", "VASP, rVV10 single point with band energies (24 atoms, 40 k-points, bands at 124 k-points): 16 min on 32 vCPUs (AMD EPYC).", "Together these used 35 vCPU-hours."]}}